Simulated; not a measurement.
{"formula": "Ba2Al2As3", "space_group": "C2/m", "property": "relaxed structure and formation energy", "method": {"name": "r²SCAN+rVV10", "program": "dft"}, "notes": ["The hull is built from a list of measured and predicted phases of these elements, in the same method. Most of those were relaxed by a learned potential and then loosely by DFT, which in a few left the potential's cell as it was.", "The states at the Fermi level are averaged over about 0.1 eV.", "A label such as Ba1 counts that element's sites, in the structure's order.", "The formation energy is relative to bcc Ba, fcc Al and grey As.", "Our list of phases has no other structure of this formula, so none was compared."], "structure": {"cell": {"a": 16.543, "b": 4.318, "c": 13.068, "beta": 124.08}, "sites": [["Ba", "4i", 0.1036, 0, 0.4729], ["Ba", "4i", 0.239, 0, 0.851], ["Al", "4i", 0.0891, 0, 0.1601], ["Al", "4i", 0.4611, 0, 0.1874], ["As", "4i", 0.0902, 0, 0.9497], ["As", "4i", 0.3579, 0, 0.7119], ["As", "4i", 0.4192, 0, 0.3368]], "relaxed_in": "r²SCAN+rVV10", "before_relaxation": {"source": "a guess, made by putting other elements into a known structure and scaling its cell", "space_group": "C2/m", "cell": {"a": 16.358, "b": 4.537, "c": 13.639, "beta": 126.41}, "sites": [["Ba", "4i", 0.1032, 0, 0.4592], ["Ba", "4i", 0.2349, 0, 0.8354], ["Al", "4i", 0.0961, 0, 0.1646], ["Al", "4i", 0.4462, 0, 0.1871], ["As", "4i", 0.11, 0, 0.961], ["As", "4i", 0.3475, 0, 0.6906], ["As", "4i", 0.4226, 0, 0.3677]]}}, "values": {"formation_energy_eV_per_atom": -0.959, "energy_above_hull_meV_per_atom": 120, "cohesive_energy_eV_per_atom": 3.98, "band_gap_eV": 0.0, "states_at_fermi_level_per_eV_per_atom": 0.25, "unenhanced_sommerfeld_coefficient_mJ_per_K2_per_mol_of_atoms": 0.58, "density_g_per_cm3": 4.75, "volume_Å3_per_atom": 27.61, "magnetic_order": "none", "dimensions_of_bonding": 3, "is_polar": false, "nearest_neighbours_Å": {"Al–As": 2.41, "Ba–As": 3.21}, "neighbours": {"Ba1": "7 As at 3.32 to 3.57 Å", "Ba2": "6 As (2 at 3.21, 3 at 3.34 and 1 at 3.36 Å) [BaAs₆ octahedron, angles 80 to 101°]", "Al1": "4 As (1 at 2.47, 2 at 2.57 and 1 at 2.76 Å) [AlAs₄, with angles of 96, 104, 115 and 117°]", "Al2": "4 As (1 at 2.41, 1 at 2.51 and 2 at 2.62 Å) [AlAs₄ tetrahedron, angles 101 to 115°]", "As1": "4 Al (1 at 2.47, 2 at 2.62 and 1 at 2.76 Å) and 3 Ba (2 at 3.34 and 1 at 3.36 Å)", "As2": "3 Al (1 at 2.51 and 2 at 2.57 Å) and 4 Ba (1 at 3.34, 2 at 3.55 and 1 at 3.57 Å)", "As3": "1 Al at 2.41 Å and 6 Ba (2 at 3.21, 2 at 3.32 and 2 at 3.47 Å)"}, "shortest_distances_of_other_pairs_Å": {"Al–Al": 3.18, "Ba–Al": 3.64, "Ba–Ba": 3.87}, "lowest_mixture_of_other_formulas": [{"formula": "Ba3Al3As5", "space_group": "R-3c", "share_of_atoms": 0.524, "formation_energy_eV_per_atom": -1.09, "structure_is_from": "the Materials Project"}, {"formula": "Ba3Al2As4", "space_group": "Pnma", "share_of_atoms": 0.429, "formation_energy_eV_per_atom": -1.187, "structure_is_from": "the Materials Project"}, {"formula": "Al", "share_of_atoms": 0.048}], "energy_above_that_mixture_meV_per_atom": 120}, "notes_on_the_results": {"notes": ["DFT reaches this structure both by itself and after a learned potential has taken the relaxation's first steps. No distortion of lower symmetry was looked for, except any that an order of spins or orbitals brings, so the crystal may be unstable against one.", "Through its 7 As, Ba1 shares faces with 4 Ba, edges with 5 Ba and 3 Al, and corners with 6 Ba and 7 Al. Through its 6 As, Ba2 shares a face with 1 Ba, edges with 5 Ba and 5 Al, and corners with 6 Ba (Ba–As–Ba 127 to 163°) and 7 Al. Through its 4 As, Al1 shares edges with 3 Ba and 3 Al, and corners with 8 Ba and 4 Al (Al–As–Al 115 to 120°). Through its 4 As, Al2 shares edges with 5 Ba and 2 Al, and corners with 6 Ba and 4 Al (Al–As–Al 111 to 120°).", "No moments survive from a start with parallel spins.", "Its electrons could fill whole bands, but these overlap the next by at least 0.75 eV."], "on_the_method": {"known_error": "On compounds with a large volume per atom in our tests, it missed measured formation enthalpies by 0.06 eV per atom and volumes by 1.7% on average. Its competing phases and elements may have used any of our builds. Put on one zero, their energies agreed within 0.13 meV per atom in nine of ten, but about one magnetic run in fifty ended in another state."}}, "run_times": {"relaxation_and_ground_state": ["The learned potential PET-MAD, first guess at the structure, which DFT may not use (14 atoms): 13 s on 4 vCPUs (AMD EPYC).", "r²SCAN+rVV10 single point, 5 runs (14 atoms): from 4 s (108 k-points, light settings) to 14 s (240 k-points) on 16 vCPUs, summing to 35 s.", "r²SCAN+rVV10 relaxation, 3 runs (14 atoms): from 11 s (108 k-points, 7 steps) to 68 s (240 k-points, 6 steps) on 16 vCPUs, summing to 95 s.", "r²SCAN+rVV10 single point with band energies (14 atoms, 120 k-points, bands at 180 k-points): 12 s on 16 vCPUs (AMD EPYC).", "Together these used 39 vCPU-minutes."]}}